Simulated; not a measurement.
{"formula": "MnCrGeF6", "space_group": "Cc", "property": "magnetic ground state among collinear orders", "method": {"name": "r²SCAN+U (U = 1.7 eV on Mn and 1 eV on Cr)", "program": "dft", "known_error": "On oxides and halides with a U in our tests, it told rightly whether a magnet has a net moment or is an antiferromagnet in 158 of 184, missed measured ordered moments by 0.3 μB on average, and gave an order to 10 of 11 that really have none. Its competing phases and elements may have used one too. Put on one zero, their energies agreed within 0.13 meV per atom in nine of ten, but about one magnetic run in fifty ended in another state."}, "notes": ["The moments are spins alone, and a site's is that within a sphere whose radius is about 0.4 of its atom's shortest bond.", "In our tests on five chlorides and bromides, the gap in r²SCAN with a U was up to 1.5 eV too narrow. We have tested no fluoride, whose gap may be several eV too narrow.", "With a U, an order of the d orbitals can distort a crystal far more than it really does."], "caution": "Some of these results are doubtful; see the notes after them.", "values": {"magnetic_order": "antiferromagnetic", "kind_of_order_is_decided_in_this_method": false, "net_moment_μB_per_formula_unit": 0.0, "site_moments_μB": {"Mn": [4.14, -4.14], "Cr": [3.02, -3.02]}, "list_of_orders": [{"order": "Cr opposed to Mn (spins opposed in all of the Cr–Mn pairs at 3.32 Å, all at 3.46 Å and all at 4.51 Å)", "energy_meV_per_magnetic_atom": -2.3}, {"order": "the ground state's order (spins opposed in all of the Cr–Mn pairs at 3.32 Å, all at 3.46 Å and none at 4.51 Å)", "energy_meV_per_magnetic_atom": -2.2}, {"order": "spins opposed in none of the Cr–Mn pairs at 3.32 Å, all at 3.46 Å and all at 4.51 Å", "energy_meV_per_magnetic_atom": -2.2}, {"order": "spins opposed in none of the Cr–Mn pairs at 3.32 Å, all at 3.46 Å and none at 4.51 Å", "energy_meV_per_magnetic_atom": -2.0}, {"order": "parallel spins", "energy_meV_per_magnetic_atom": 0}]}, "structure": {"cell": {"a": 5.389, "b": 11.081, "c": 9.439, "beta": 95.57}, "sites": [["Mn", "4a", 0, 0.1417, 0], ["Cr", "4a", 0.011, 0.1563, 0.4792], ["Ge", "4a", 0.0416, 0.4998, 0.7294], ["F", "4a", 0.161, 0.0078, 0.4167], ["F", "4a", 0.1866, 0.3839, 0.8641], ["F", "4a", 0.2011, 0.3738, 0.3376], ["F", "4a", 0.327, 0.212, 0.5747], ["F", "4a", 0.3377, 0.4864, 0.6323], ["F", "4a", 0.3456, 0.2069, 0.0568]], "relaxed_in": "r²SCAN+U (U = 1.7 eV on Mn and 1 eV on Cr)", "starting_structure": "a calculated one from the Alexandria database"}, "ground_state": {"method": "r²SCAN+U", "program": "dft", "energy_above_hull_meV_per_atom": 163}, "notes_on_the_results": {"notes": ["By their coarse meshes of k-points, the list's energies can be several meV off.", "The crystal's relaxation moved far from the starting structure.", "The crystal's relaxation began in space group P-31c with 18 atoms in the primitive cell, and didn't keep that symmetry.", "The magnetic order is undecided, since the lowest states are too close to rank with confidence. One of them has a net moment of 1.0 μB per formula unit, and the values are for another. Spins are opposed in all of the Cr–Mn pairs at 3.31 Å and in all at 3.45 Å. The spins form alternating (010) layers, 2.2 to 3.3 Å apart.", "This is the lowest state found from 17 collinear starts. The list's distances and energies, per Mn or Cr atom, are from rougher runs with fewer k-points, on the structure relaxed from parallel spins. With the two compared states relaxed and with the full k-points, this state lies 2.4 meV per Mn or Cr atom below parallel spins. The order that is lowest in the list ends 0.1 meV per Mn or Cr atom above this one. The gap depends on the order: in r²SCAN+U and on the same k-points, another state, with a net moment of 1.0 μB per formula unit, has a gap that is 0.08 eV narrower. The list leaves out further states, from −1.8 up.", "The electrons with a U may settle in several states, and this is the lowest that a search found in this cell. The orbitals with a U have less symmetry than the starting structure, and the atoms were free to follow. A run that starts from free atoms' orbitals, with high parallel spins, ends instead in a metal. That lies 29 meV per atom above the lowest state that a search of the orbitals finds, with both on a starting guess that a learned potential had relaxed and DFT hadn't."]}}